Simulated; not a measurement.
{"formula": "Ga3AlAs4", "space_group": "P-43m", "property": "band gap's change with temperature", "method": {"name": "the non-adiabatic theory of Allen, Heine and Cardona, with r²SCAN's electrons and harmonic phonons from displaced atoms in a supercell, and a learned potential's thermal expansion", "program": "VASP 6.6.1, with our DFT code for the Born charges, the electronic permittivity and the expansion's effect on the gap; UPET 0.3.1 for the learned potentials; phonopy 4.13.0 to test the phonons; and our own scripts for the force constants, the longest polar waves, Fröhlich's estimate and the expansion", "known_error": "In our tests on tetrahedral group IV, III–V and II–VI semiconductors, 12 slopes near 300 K were typically 12% off measurement, mostly too gentle, and 15 zero-point shifts 40% off (most against the values in Miglio et al., arXiv:2011.12765), mostly too large in size, but other crystals may err far more: in LiH the method missed nearly all of the gap's measured fall from 0 to 300 K."}, "notes": ["Each shift, and each change of the cell, is from the static crystal, whose atoms are at rest. A band edge's shift is positive upward in energy. The edges' wave vectors are the ground state's, and a real or warm crystal may order its valleys otherwise. Excitons, spin–orbit coupling and the phonons' anharmonicity are left out.", "The thermal expansion is by the quasi-harmonic approximation to first order, in the learned potential PET-OMAD, on a structure that the potential relaxed and DFT didn't. Its strains are put on the cell that is given, and DFT gives their effect on the gap.", "Such potentials' expansions are typically 10 to 20% off measurement, and sometimes far more.", "The phonons were calculated in one supercell, of 64 atoms and with one wave vector for its electrons, and interpolated to a mesh of 16×16×16, with a correction for longer polar waves.", "Fröhlich's binding, αħω, is what the field of the polar phonons alone would give a carrier at its band edge, and is only for comparison. Its mass is the square of the mean of √m over directions and over the edge's bands, a polar phonon's energy from the edge.", "The gap at 300 K is the ground state's gap plus the shift, so it has that gap's error.", "The remaining notes are on the crystal's structure and ground state.", "The gap in r²SCAN is typically 20 to 30% too narrow, by our tests."], "structure": {"cell": {"a": 5.671}, "sites": [["Ga", "3c", 0, 0.5, 0.5], ["Al", "1a", 0, 0, 0], ["As", "4e", 0.2498, 0.2498, 0.2498]], "relaxed_in": "r²SCAN", "starting_structure": "an ordered model of a disordered alloy, made by putting other elements into a structure from the Materials Project or the Crystallography Open Database and relaxing it with the learned potential PET-OMat"}, "values": {"slope_at_300_K_meV_per_K": -0.41, "zero_point_shift_meV": -74, "shift_at_300_K_meV": -153, "change_from_0_to_300_K_meV": -79, "band_gap_at_300_K_in_r²SCAN_eV": 1.14, "by_vibrations_at_a_fixed_lattice": {"slope_at_300_K_meV_per_K": -0.29, "zero_point_shift_meV": -43, "shift_at_300_K_meV": -104}, "by_thermal_expansion": {"slope_at_300_K_meV_per_K": -0.12, "zero_point_shift_meV": -31, "shift_at_300_K_meV": -48}, "valence_edge_at_a_fixed_lattice": {"at": "Γ", "slope_at_300_K_meV_per_K": 0.15, "zero_point_shift_meV": 25, "shift_at_300_K_meV": 55}, "conduction_edge_at_a_fixed_lattice": {"at": "Γ", "slope_at_300_K_meV_per_K": -0.14, "zero_point_shift_meV": -18, "shift_at_300_K_meV": -49}, "frohlich_coupling": {"hole": 0.18, "electron": 0.079}, "frohlich_binding_meV": {"hole": 7, "electron": 3}, "frohlich_mass_m_e": {"hole": 0.43, "electron": 0.079}, "mean_electronic_permittivity": 10.6, "mean_static_permittivity": 12.6, "mean_polar_phonon_meV": 38, "mean_phonon_meV": 25, "rms_displacement_along_one_axis_pm": {"Al": {"0 K": 5.1, "300 K": 8.9}, "Ga": {"0 K": 4.2, "300 K": 8.9}, "As": {"0 K": 4.0, "300 K": 8.2}}, "volume_change_in_a_learned_potential_percent": {"0 K": 0.42, "300 K": 0.65}}, "measured": ["Measured on Ga0.75Al0.25As (alloy, F-43m): band gap 1.81 eV (film, 300 K, direct, reflectivity)."], "ground_state": {"method": "r²SCAN", "program": "our DFT code", "energy_above_hull_meV_per_atom": 3, "band_gap_eV": 1.3, "magnetic_order": "none"}, "notes_on_the_results": {"notes": ["A second learned potential, PET-MAD, gives its own expansion, likewise of a structure that it relaxed, which moves the gap by −30 meV at 0 K and −53 meV at 300 K, with a slope of −0.136 meV/K.", "Halving that mesh moves the shifts at 0 and 300 K by 4 and 3 meV, and the slope by 0.01 meV/K.", "In VASP's runs for the vibrations, the gap between the wave vectors of the ground state's edges is 1.28 eV before any shift."]}, "run_times": {"this_property": ["Our DFT code, r²SCAN single point, 8 runs (8 atoms): from 7 s (128 k-points) to 11 s (256 k-points) on 4 vCPUs (AMD EPYC), summing to 76 s.", "Our DFT code, r²SCAN DFPT permittivity and Born charges with their ground state (8 atoms, 128 k-points, 432-point k-mesh for the density and further k-points of its own for the field's response): 56 s on 4 vCPUs (AMD EPYC).", "The learned potential PET-OMAD, relaxation, and quasi-harmonic phonons in supercells (8-atom unit cell): 36 s on 4 vCPUs (AMD EPYC).", "Our DFT code, r²SCAN single point with band energies, 9 runs (8 atoms, 54 k-points): from 6 s (bands at 2 k-points) to 10 s (bands at 26 k-points) on 4 vCPUs, summing to 85 s.", "The learned potential PET-MAD, relaxation, and quasi-harmonic phonons in supercells (8-atom unit cell): 46 s on 4 vCPUs (Intel Xeon)."]}}